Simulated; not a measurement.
{"property": "core-level binding energies and their shifts (XPS)", "surface": "amorphous Si₃N₄ with 4.3 NH₂ and 4.3 NH per nm²", "species": "SiH2I2 (diiodosilane), adsorbed whole. Its Si is bonded to 1 N of the surface. It accepts 1 hydrogen bond.", "structure_from": "r²SCAN+rVV10 in our DFT code relaxed it, after a search with a learned potential. It's the lowest structure found in which the adsorbate stays whole, and its reactions, which may lead lower, weren't searched for. In that functional it lies at -1.04 eV from the clean slab and the free adsorbate.", "series": ["Core levels after adsorption of the disubstituted silanes, SiH2X2, on amorphous Si₃N₄ with 4.3 NH₂ and 4.3 NH per nm², changing the group X"], "slab": "The slab was cut from a glass that learned NEP potentials quenched from the melt, and that r²SCAN+rVV10 relaxed to zero stress. Its lower part is held, and the cut bonds there are capped with H. The learned PET-MAD-S 1.6 annealed both the glass and the slab's top, and r²SCAN+rVV10 then chose among several forms. Here its cell has 32 Si, 46 N, 30 H and 2 I in all, on 1.16 nm², which makes 0.86 of the added species per nm². This is one patch of 1.2 nm² of one glass, whose sites differ from each other and from other patches'. Its top has tetrahedra that share an edge, which may be unusually reactive. The clean face is metastable, as a rearranged form of a slab of 105 atoms lies about 2.9 eV lower in r²SCAN+rVV10.", "definition": "A binding energy is the energy that takes one electron out of that atom's core shell, with the other electrons relaxed and the nuclei held, as in the main line of an X-ray photoelectron spectrum (XPS). It counts from the clean face's vacuum level, with the substrate's own lines held where they are on the clean face, as spectra are aligned in practice. A measured spectrum counts from the sample's Fermi level, and so lies several eV lower, so it's the distances between the lines here, the substrate's included, that compare with one. A shift is this line less the other, so that a positive one is a higher binding energy. Its initial-state part is the change in the depth of the shell's Kohn–Sham level without a hole, and its final-state part is the rest, which is negative where the hole is better screened. Satellites, multiplets and vibrations are left out.", "method": "Plane-wave PAW DFT in VASP 6.6.1, in r²SCAN, HSE06 and PBEsol, all on that one structure, with a cutoff of 450 eV, real-space projectors, Gaussian smearing of 0.05 eV, the Γ point, and the Coulomb kernel cut off across the vacuum. The PAW files are Si_GW, N_GW, H and I. Each energy is the difference of two self-consistent total energies, with and without the hole (ΔSCF). The hole is spherical and has no spin, and the rest of the core is frozen. The runs have no spin. The electron leaves the slab. Our own classical correction turns the thin slab, with a hole in every cell, into a thick solid with one hole. It treats the hole as a charge in a layered dielectric (after Komsa and Pasquarello, Phys. Rev. Lett. 110, 095505, 2013), whose permittivity is the slab's own answer to a field in r²SCAN. With a hole the bands' fillings are held, with few or no empty bands, so VASP's warnings of too few bands and of their order are expected. The energy is minimised until a step gains under 3 meV, or for at most 16 steps (twice, if those still gain over 30), in PBEsol from the ground state's orbitals, and then in each other functional from the last one's. That aims at the state which grows out of the ground state, though where the hole pulls an empty level down, electrons can drift into it. Charges are Bader's, from critic2, and count the hole's own. They're only a rough guide to a shift, since a hole makes its atom's basin swell, and the border between two atoms of one element moves easily. So a species' gain of Bader electrons overstates what the hole draws from the slab, most of all where its atom is bonded to the surface. A bond here is a distance within about 0.4 Å of the sum of two covalent radii.", "scale": "The calculation gives only differences, so each functional is made to match one measured line of each element, which no shift depends on: Si 2p3/2 at 107.1 eV in SiH4 gas (our estimate from the 107.3 eV that Ozaki et al., 2016 give for Si 2p, which we take for the doublet's centre); I 3d5/2 at 627.56 eV in HI gas (as given by Beach, 1985); N 1s at 405.52 eV in NH3 gas (as given by Jana and Herbert, 2023).", "known_errors": "Our lab check was on OH, water and small molecules on oxides, half of them on TiO₂. r²SCAN missed 14 measured shifts between two lines of one element in one sample by 0.30 eV on average, or 11% of their mean size (HSE06 by 0.31 eV and PBEsol by 0.29 eV), and by 1.1 at most, and had the right sign in 14 of the 14 of 0.2 eV or more. It missed 4 distances between lines of unlike elements by 0.34 eV on average, or 0.16% (HSE06 by 0.26 eV and PBEsol by 0.53 eV), and by 0.5 at most. That met our own marks. It had no case like this one, with such a species on this sort of substrate, so these values' errors may be larger. On the molecules by which we chose the PAW files, r²SCAN's shifts differed on average from those of all-electron PySCF, whose whole core relaxes, by 0.18 eV for Si (7%; 6 molecules; 0.11 eV in the final-state part alone), 0.05 eV for I (1%; 3 molecules; 0.32 eV in the final-state part alone) and 0.04 eV for N (1%; 8 molecules; 0.02 eV in the final-state part alone). In tests on a few insulators and semiconductors, a line moved by 0.03 eV on average and 0.16 at most with the holes twice as far apart, at the same coverage (21 holes, in PBEsol); by 0.03 eV on average and 0.10 at most with a thicker slab (9 holes, in PBEsol); by 0.01 eV on average and 0.08 at most with a finer k-mesh (15 holes, in PBEsol); by 0.03 eV on average and 0.13 at most with a cutoff of 600 eV and exact projectors (9 holes, in r²SCAN). Between our thin slabs of one compound, the distance of the substrate's own lines from each other varies by up to about 0.4 eV (0.7 in SrTiO₃). No shift of a surface species from a free molecule was checked against measurements, and such a one also has the error of the face's vacuum level. The lines are for this coverage, and include the field of the species in the other cells. In three PBEsol tests outside metals, a quarter of the coverage moved a line by 0.14 to 0.37 eV, or 14 to 27% of the species' change to the vacuum level. A line also depends on its structure: bonds 0.02 Å shorter moved one molecule's Hf 4f by 0.22 eV.", "doubts_on_the_structure": ["It counts as whole, but has 1 I–Si bond stretched by over 18%, and so has gone part of the way to a reaction."], "substrate": {"about": "Its own lines are of a hole on one atom near the clean slab's middle, which is only 5 Å under its outermost atoms, moved by their initial-state shifts to the mean of that element's atoms there.", "binding_energy_eV": {"Si 2p3/2": {"r²SCAN": 105.23, "HSE06": 105.27, "PBEsol": 105.11}, "N 1s": {"r²SCAN": 401.02, "HSE06": 401.07, "PBEsol": 401.17}}, "standard_deviation_of_those_atoms'_levels_in_r²SCAN_eV": {"Si": 0.29, "N": 0.36}, "electronic_permittivity_in_the_slab's_middle_in_r²SCAN": 4.1, "change_of_the_vacuum_level_from_the_clean_face's_in_r²SCAN_eV": 1.73}, "lines": [{"line": "Si 2p3/2", "atom": "Si1", "which_is": "Si in SiH2I2, bonded to 2 H and I, and to N of the surface", "atoms_like_it_with_itself": 1, "bond_lengths_ang": {"H": [1.47, 1.47], "I": [2.45], "surface N": [1.88]}, "height_over_the_clean_face's_outermost_heavy_atom_ang": 0.4, "binding_energy_eV": {"r²SCAN": 105.17, "HSE06": 105.27, "PBEsol": 105.07}, "shifts": [{"from": "the substrate's own line", "eV": {"r²SCAN": -0.06, "HSE06": 0.0, "PBEsol": -0.03}, "initial-state_part_in_r²SCAN_eV": 0.12, "final-state_part_in_r²SCAN_eV": -0.18}, {"from": "free SiH2I2's Si bonded to 2 H and 2 I", "eV": {"r²SCAN": -2.85, "HSE06": -2.8, "PBEsol": -2.89}, "initial-state_part_in_r²SCAN_eV": -1.68, "final-state_part_in_r²SCAN_eV": -1.17}], "in_r²SCAN": {"bader_charge_without_and_with_the_hole_e": [2.49, 1.5], "species'_gain_of_bader_electrons_with_the_hole": 0.32, "correction_for_the_hole's_images_already_included_eV": 2.7}}, {"line": "I 3d5/2", "atom": "I2", "which_is": "I in SiH2I2, bonded to Si", "atoms_like_it_with_itself": 1, "bond_lengths_ang": {"Si": [2.45]}, "height_over_the_clean_face's_outermost_heavy_atom_ang": 2.2, "binding_energy_eV": {"r²SCAN": 623.92, "HSE06": 623.94, "PBEsol": 623.91}, "shifts": [{"from": "free SiH2I2's I bonded to Si", "eV": {"r²SCAN": -2.71, "HSE06": -2.7, "PBEsol": -2.74}, "initial-state_part_in_r²SCAN_eV": -1.66, "final-state_part_in_r²SCAN_eV": -1.05}], "in_r²SCAN": {"bader_charge_without_and_with_the_hole_e": [-0.58, 0.11], "species'_gain_of_bader_electrons_with_the_hole": 0.15, "correction_for_the_hole's_images_already_included_eV": 2.83}}, {"line": "I 3d5/2", "atom": "I3", "which_is": "I in SiH2I2 (which has no bond to the surface)", "atoms_like_it_with_itself": 1, "hydrogen_bonds": ["accepted from N, 2.70 Å from the H"], "height_over_the_clean_face's_outermost_heavy_atom_ang": 1.6, "binding_energy_eV": {"r²SCAN": 622.15, "HSE06": 622.13, "PBEsol": 622.27}, "shifts": [{"from": "free SiH2I2's I bonded to Si", "eV": {"r²SCAN": -4.49, "HSE06": -4.52, "PBEsol": -4.38}, "initial-state_part_in_r²SCAN_eV": -3.16, "final-state_part_in_r²SCAN_eV": -1.33}], "in_r²SCAN": {"bader_charge_without_and_with_the_hole_e": [-0.67, 0.06], "species'_gain_of_bader_electrons_with_the_hole": 0.15, "correction_for_the_hole's_images_already_included_eV": 2.79}}, {"line": "N 1s", "atom": "N4", "which_is": "surface N bonded to H and 2 Si, and to Si of the species", "atoms_like_it_with_itself": 1, "bond_lengths_ang": {"H": [1.03], "Si": [1.84, 1.86], "species Si": [1.88]}, "height_over_the_clean_face's_outermost_heavy_atom_ang": -1.0, "binding_energy_eV": {"r²SCAN": 402.49, "HSE06": 402.55, "PBEsol": 402.51}, "shifts": [{"from": "the substrate's own line", "eV": {"r²SCAN": 1.47, "HSE06": 1.48, "PBEsol": 1.35}, "initial-state_part_in_r²SCAN_eV": 1.42, "final-state_part_in_r²SCAN_eV": 0.05}], "in_r²SCAN": {"bader_charge_without_and_with_the_hole_e": [-2.04, -1.64], "correction_for_the_hole's_images_already_included_eV": 2.5}}], "agreement_of_the_functionals": {"shifts_whose_sign_they_agree_on": 4, "shifts_whose_sign_they_disagree_on": 0, "other_shifts_within_0.1_eV_of_zero_in_one_or_more": 1, "their_mean_span": "0.09 eV, or 4% of the shifts' mean size"}, "clean_face's_top_atoms'_binding_energies_in_r²SCAN_eV": ["N bonded to 2 H and Si, 1.0 Å deep: 402.50", "Si bonded to 4 N, 2.6 Å deep: 105.38", "N bonded to H and 2 Si, 2.2 Å deep: 401.38", "N bonded to 3 Si, 3.2 Å deep: 400.43", "N bonded to 3 Si, 3.0 Å deep: 401.13"], "structure": {"about": "In Å, with z along the outward normal. The atoms with lines are numbered, and the rest of the species and the slab's nearest atoms follow.", "cell_ang": [[10.728, 0.0, 0.0], [0.593, 10.854, 0.0], [0.0, 0.0, 21.0]], "atoms": ["Si1 0.00 0.00 0.00", "I2 1.65 0.14 1.80", "I3 -2.11 1.59 1.29", "N4 0.97 -0.92 -1.32", "H -0.97 -1.09 0.22", "H -0.13 1.17 -0.87", "H 1.20 -1.87 -1.04", "Si 2.24 -0.12 -2.39", "Si -0.04 -0.94 -2.88", "H 0.68 2.92 0.08", "H -3.22 -1.20 -0.41", "N 1.02 0.23 -3.53", "H -2.60 1.38 -1.36", "N 0.41 2.75 -2.91", "N 0.45 -2.42 -3.52", "N 1.49 3.35 -0.37", "N 3.10 -1.51 -3.05", "Si 1.92 2.81 -1.94", "H -1.47 3.79 -0.69", "N -2.73 1.74 -2.30", "N -3.58 -1.84 -1.12", "N -1.69 -0.61 -2.80", "N 2.97 1.35 -1.86", "Si 2.05 -2.44 -4.11", "H 2.26 3.32 0.29", "H 2.49 -3.98 -1.06", "Si -2.74 -1.96 -2.60", "Si 0.44 1.67 -4.28", "N 1.57 -4.35 -1.27", "Si -2.24 0.86 -3.66"]}, "run_times": ["the ground state of a slab in VASP, in PBEsol and then r²SCAN and then HSE06, with its answer to a field (110 atoms): 590 s on 16 vCPUs (AMD EPYC).", "a core hole of a slab in VASP, in PBEsol and then r²SCAN and then HSE06, 4 runs (110 atoms): 278 to 417 s each on 16 vCPUs (AMD EPYC, Intel Xeon)."]}